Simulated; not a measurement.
{"formula": "NaInNpBr6", "space_group": "P-31c", "property": "magnetic ground state among collinear orders", "method": {"name": "r²SCAN+U (U = 1 eV on Np)", "program": "dft", "known_error": "Our tests don't give its error for the magnetic order of a compound of Np or Pu, and it can choose the wrong order, or give one to a crystal that really has none."}, "notes": ["The moments are spins alone, and a site's is that within a sphere whose radius is about 0.4 of its atom's shortest bond.", "The values with spin–orbit coupling rest on a further run, with no atom moved and the spins started along c. All the others leave it out. A small change in an actinide's spin doesn't show that the coupling matters little.", "The moments on neptunium are the spins alone, without the orbital moment, which opposes the spin and is usually as large or larger. The real moments on neptunium, and their order, may be quite different, or they may vanish."], "caution": "Some of these results are doubtful; see the notes after them.", "structure": {"cell": {"a": 7.438, "c": 13.799}, "sites": [["Na", "2c", "1/3", "2/3", 0.25], ["In", "2b", 0, 0, 0], ["Np", "2d", "2/3", "1/3", 0.25], ["Br", "12i", 0.0191, 0.3707, 0.6337]], "relaxed_in": "r²SCAN+U (U = 1 eV on Np)", "starting_structure": "a calculated one from the Alexandria database"}, "values": {"magnetic_order": "antiferromagnetic", "kind_of_order_is_decided_in_this_method": false, "net_moment_μB_per_formula_unit": 0.0, "site_moments_μB": {"Np": [3.02, -3.02]}, "with_spin_orbit": {"sizes_of_spin_moments_μB": {"Np": 2.86}}, "without_it_on_the_same_k_points": {"sizes_of_spin_moments_μB": {"Np": 3.02}}, "list_of_orders": [{"order": "spins opposed in 2/3 of the Np–Np pairs at 7.44 Å and 1/3 at 8.13 Å", "energy_meV_per_magnetic_atom": -0.2}, {"order": "the ground state's order (spins opposed in none of the Np–Np pairs at 7.44 Å and all at 8.13 Å)", "energy_meV_per_magnetic_atom": -0.2}, {"order": "spins opposed in 2/3 of the Np–Np pairs at 7.44 Å and half at 8.13 Å", "energy_meV_per_magnetic_atom": -0.1}, {"order": "spins opposed in none of the Np–Np pairs at 7.44 Å and half at 8.13 Å", "energy_meV_per_magnetic_atom": -0.1}, {"order": "parallel spins", "energy_meV_per_magnetic_atom": 0}]}, "ground_state": {"method": "r²SCAN+U", "program": "dft", "energy_above_hull_meV_per_atom": 109}, "notes_on_the_results": {"notes": ["By their coarse meshes of k-points, the list's energies can be several meV off.", "The magnetic order is undecided, since the lowest states are too close to rank with confidence. One of them has a net moment of 3.0 μB per formula unit, and the values are for another. Spins are parallel out to 7.44 Å, and opposed in all of the Np–Np pairs at 8.13 Å and in all at 11.02 Å. The spins form alternating (001) layers, 6.9 Å apart. With its spins parallel, the net moment is 3.00 μB per formula unit, which counts the spin outside the spheres too. The spins lie 7.4 Å or more apart and hardly couple, so they would be paramagnetic at all but the lowest temperatures.", "This is the lowest state found from six collinear starts. The list's distances and energies, per Np, are from rougher runs with fewer k-points, on the structure relaxed from parallel spins. With the full k-points, and relaxed only where that promised a gain, this state lies 0.2 meV per Np below parallel spins. Relaxing this order promised next to no gain, so its structure is the one to which the parallel start relaxed. The gap depends on the order: in r²SCAN+U and on the same k-points, another state, with a net moment of 3.0 μB per formula unit, has a gap that is 0.08 eV narrower. The list leaves out further states, from +0.1 up.", "The electrons with a U may settle in several states, and this is the lowest that a search found in this cell."]}}